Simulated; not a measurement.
{"formula": "SmCoO3", "space_group": "Pnma", "property": "effective masses", "method": {"name": "r²SCAN+U without spin–orbit coupling or phonons, as the bare bands' conductivity masses, averaged over each edge's carriers at 300 K", "program": "Our DFT code and BoltzTraP2 26.3.1"}, "notes": ["A carrier's mass is the harmonic mean over directions.", "The distance to the next band is the least at one k-point, among the states within 0.1 eV of the edge.", "Real 4f levels, which are left out, can lie within the gap, and then take the place of a band edge.", "Coordinates of k are in the reciprocal axes of the conventional cell.", "The remaining notes are on the crystal's structure and ground state.", "Sm is calculated as trivalent, with its 4f electrons held in the core, so their moment and levels are left out. Its PAW file is pslibrary's, regenerated with an added f projector that was set by agreement with VASP.", "Sm's empty 4f level may really lie below the conduction band, and narrow the gap.", "In a compound of low-spin Fe, Co or Ni without moments, the gap in r²SCAN+U can be too wide as well as too narrow."], "caution": "Some of these results are doubtful; see the notes after them.", "structure": {"cell": {"a": 5.359, "b": 7.49, "c": 5.271}, "sites": [["Sm", "4c", 0.0505, 0.25, 0.4888], ["Co", "4a", 0, 0, 0], ["O", "4c", 0.4858, 0.25, 0.5797], ["O", "8d", 0.2094, 0.5421, 0.7082]], "relaxed_in": "r²SCAN+U (U = 2.3 eV on Co)", "starting_structure": "a measured one from the Crystallography Open Database"}, "values": {"electron_mass_mₑ": 1.1, "electron_masses_by_direction_mₑ": {"along c": 0.95, "along a": 1.0, "along b": 1.7}, "electron_density_of_states_mass_mₑ": 3.5, "effective_density_of_conduction_states_at_300_K_per_cm3": 1.7e+20, "conduction_bottom_at": "near k = (0, 0.08, 0)", "distance_to_the_next_conduction_band_eV": 0.0, "hole_mass_mₑ": 5.1, "hole_masses_by_direction_mₑ": {"along a": 4.1, "along b": 4.5, "along c": 8.5}, "hole_density_of_states_mass_mₑ": 11, "effective_density_of_valence_states_at_300_K_per_cm3": 9.4e+20, "valence_top_at": "near k = (0, 0.08, 0)", "distance_to_the_next_valence_band_eV": 0.0}, "ground_state": {"method": "r²SCAN+U", "program": "our DFT code", "energy_above_hull_meV_per_atom": 0, "magnetic_order_without_4f_moments": "none"}, "notes_on_the_results": {"notes": ["The gap of these bands, 1.79 eV, is well under HSE06's, 3.03, but HSE06 can overstate the gaps of such compounds, so either may be the nearer."], "on_the_method": {"known_error": "We have no test on bands as narrow as its holes', whose masses depend strongly on the functional and the U, and whose real carriers often hop as small polarons."}}, "run_times": {"this_property": ["Our DFT code, r²SCAN+U single point with band energies, 6 runs (20 atoms, 200 k-points): from 14 s (bands at 54 k-points) to 34 s (bands at 320 k-points) on 16 vCPUs (AMD EPYC), summing to 2.2 min.", "Our DFT code, r²SCAN+U single point with band energies (20 atoms, 200 k-points, bands at 1 k-point): 22 s on 4 vCPUs (AMD EPYC).", "BoltzTraP2, band interpolation and Boltzmann transport (20 atoms, 11 bands, 694 irreducible k-points): 37 s on 4 vCPUs (AMD EPYC).", "Together these used 39 vCPU-minutes."]}}